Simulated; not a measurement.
{"formula": "SrSO4", "space_group": "Pnma", "property": "the electronic and static permittivities, Born charges and optical vibrations at Γ", "method": {"name": "the dielectric response, starting from the crystal as relaxed in PBE", "program": "our DFT code", "run_in": "PBE", "as_run": ["Our DFT code calculated the response to a field and the vibrations at Γ by perturbation theory in PBE, for the relaxed crystal."], "by_quantity": ["birefringence: PBE, of the electrons alone, at long wavelengths; in size", "refractive index: PBE, of the electrons alone, at long wavelengths"], "in_general": "Perturbation theory gives the electronic permittivity and, except in most magnets, the Born charges. Where it can't take the ground state's functional, another stands in. Harmonic vibrations give the ions' part. Against measurements, r²SCAN's electronic permittivity was typically 5% off (HSE06's 2%), at worst 31% high or 66% low, and the top frequency 3%. Across 120 crystals, r²SCAN's static permittivity was typically 4% off below 20, and 21% above. Our DFT code gives the electrons' response and force constants. A repeat uses VASP. Our own scripts take slopes where runs give only forces or Berry phases, impose symmetry and sum rules, find the modes, and apply Gonze and Lee's formulas."}, "notes": ["Our DFT code calculated the response to a field and the vibrations at Γ by perturbation theory in PBE, for the relaxed crystal."], "caution": "Some of these results are doubtful; see the notes after them.", "values": {"electronic_permittivity": 2.76, "static_permittivity": null, "refractive_index": 1.663, "birefringence": 0.011, "lowest_optical_vibration_at_Γ_in_cm⁻¹": -39, "highest_vibration_at_Γ_without_the_longitudinal_shift_in_cm⁻¹": 1194, "highest_vibration_at_Γ_with_the_longitudinal_shift_in_cm⁻¹": 1212}, "structure": {"cell": {"a": 8.458, "b": 5.463, "c": 6.973}, "sites": [["Sr", "4c", 0.1848, 0.25, 0.1572], ["S", "4c", 0.0607, 0.25, 0.6829], ["O", "4c", 0.1915, 0.25, 0.5396], ["O", "4c", 0.4029, 0.25, 0.9081], ["O", "8d", 0.0768, 0.0268, 0.8088]], "relaxed_in": "PBE", "starting_structure": "a measured one from the Crystallography Open Database"}, "notes_on_the_results": {"notes": ["Electronic permittivity ε∞, with the ions held: 2.79 along a, 2.75 along b and 2.75 along c, with a mean of 2.76. Well below the gap and above the vibrations, the mean gives a refractive index of 1.663, and the birefringence is 0.011.", "Born charges in e, as means over directions: Sr +2.66 (principal values +2.44, +2.57 and +2.98), S +3.40, O1 −1.48 (principal values −2.23, −1.14 and −1.07), O2 −1.48 (principal values −2.47, −1.00 and −0.95), O3 −1.56 (principal values −2.29, −1.23 and −1.14).", "The static permittivity is too unsure to count as a result. A vibration at Γ is imaginary, at 39i cm⁻¹, so in PBE the crystal would distort, unless zero-point motion or heat holds it. The ions' response holds only at a minimum. Moving the atoms along the vibration at 39i cm⁻¹ would lower the space group to P2_1/c. As calculated, the static permittivity would be 9.33 along a, 143 along b and 10.7 along c, with a mean of 54.4.", "Optical vibrations at Γ, without the longitudinal shift, run from 39i to 1194 cm⁻¹, and number 69. The lowest one's kinetic energy is 59% Sr and 41% O, and the highest one's 55% O and 45% S. With the field that a long polar wave brings, the highest frequency in any direction is 1212 cm⁻¹.", "By site, the lowest vibration's kinetic energy is 59% Sr, 18% O2 and 16% O3."], "on_the_method": {"caveats": ["The static permittivity is too unsure to count as a result. A vibration at Γ is imaginary, at 39i cm⁻¹, so in PBE the crystal would distort, unless zero-point motion or heat holds it."]}}, "run_times": {"this_calculation": ["Our DFT code, PBE DFPT Γ-point phonons, permittivity and Born charges with their ground state (24 atoms, 36 k-points): 2.0 min on 16 vCPUs (AMD EPYC)."]}}